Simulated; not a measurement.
{"material": "amorphous Zr₆₆.₇Fe₃₃.₃", "nominal_atomic_percent": {"Fe": 33.3, "Zr": 66.7}, "how_its_cells_were_made": "The learned potential PET-OMat-S 1.0 cooled 6 melts of about 99 atoms (starting temperature 1600 to 1900 K) at 13 to 15 K/ps, with its pressure corrected to DFT's, to 45% of their starting temperature, and then to 300 K in a few ps. VASP, in r²SCAN at one k-point, with collinear spin from a ferromagnetic start, then relaxed each glass's atoms and volume at 0 K. So fast a quench leaves more disorder than a real glass has, and the composition may really crystallise or unmix.", "cell": "Number 5 of 6. One cell's values scatter about the glass's.", "atoms_in_the_cell": {"Fe": 33, "Zr": 66}, "structure": {"method": "A learned potential's quench, relaxed in r²SCAN by VASP.", "cubic_cell_side_angstrom": 12.402, "positions_angstrom": {"Fe": [[9.8, 6.4, 5.05], [0.17, 11.65, 0.09], [3.13, 4.9, 8.65], [3.02, 11.93, 6.59], [11.4, 11.22, 6.01], [3.18, 5.59, 5.01], [10.33, 4.17, 4.44], [4.04, 1.84, 8.03], [3.22, 1.17, 1.92], [7.99, 0.15, 4.0], [8.1, 7.77, 5.68], [10.41, 5.66, 9.83], [0.79, 5.49, 8.78], [5.1, 2.99, 9.89], [9.64, 7.76, 7.57], [4.49, 6.98, 7.8], [9.63, 8.99, 1.25], [9.81, 5.39, 2.53], [9.31, 3.73, 8.99], [1.72, 1.15, 7.84], [3.79, 1.72, 5.79], [5.49, 6.95, 0.29], [1.95, 5.32, 2.31], [5.18, 3.96, 4.18], [7.63, 11.85, 8.95], [12.31, 6.07, 1.51], [2.8, 11.97, 9.1], [5.43, 5.12, 8.99], [4.51, 2.04, 12.0], [6.33, 10.1, 9.84], [12.18, 2.81, 5.01], [0.09, 2.17, 11.92], [7.36, 0.86, 1.77]], "Zr": [[4.29, 9.74, 11.65], [2.36, 3.31, 0.75], [2.44, 2.68, 10.05], [4.19, 12.19, 3.81], [9.57, 9.91, 4.91], [6.43, 1.87, 4.97], [10.77, 10.23, 11.49], [7.52, 4.96, 4.52], [0.58, 5.29, 11.49], [8.53, 12.33, 6.57], [1.55, 9.95, 10.67], [11.44, 1.1, 7.21], [4.6, 5.79, 2.61], [6.52, 10.26, 4.65], [2.36, 10.51, 1.75], [10.24, 0.82, 0.56], [0.74, 10.06, 4.47], [7.26, 2.1, 11.75], [11.39, 10.72, 2.18], [11.65, 8.16, 6.21], [7.71, 4.99, 10.59], [2.01, 7.07, 6.92], [2.05, 7.59, 3.42], [8.23, 10.84, 2.14], [11.95, 7.85, 9.42], [5.48, 12.05, 7.04], [7.02, 2.35, 8.34], [0.32, 8.38, 0.52], [10.12, 3.75, 11.99], [7.9, 7.67, 3.03], [4.9, 8.98, 2.44], [7.17, 9.26, 7.48], [2.93, 7.18, 0.54], [5.5, 7.16, 5.4], [11.14, 7.73, 3.08], [9.62, 1.16, 9.83], [2.82, 7.09, 9.98], [1.0, 10.52, 7.58], [11.04, 5.26, 7.21], [5.4, 11.88, 0.93], [1.27, 0.56, 5.05], [4.06, 9.61, 8.45], [0.71, 0.83, 2.03], [4.64, 4.8, 11.67], [9.14, 2.92, 6.24], [5.89, 7.45, 10.07], [5.37, 2.61, 2.03], [8.89, 8.18, 9.98], [4.97, 4.23, 6.63], [11.9, 3.22, 9.37], [7.33, 5.18, 1.14], [11.88, 3.56, 2.16], [0.11, 0.2, 10.02], [2.59, 0.24, 11.96], [7.97, 11.4, 11.46], [3.59, 9.56, 5.42], [8.74, 2.76, 2.71], [0.31, 5.41, 4.55], [1.67, 3.6, 6.82], [2.65, 3.17, 3.78], [10.24, 10.46, 8.33], [5.18, 0.21, 10.12], [10.09, 6.75, 0.1], [7.17, 8.69, 0.19], [10.61, 0.71, 4.21], [7.81, 5.84, 7.67]]}}, "density": {"method": "The volume that VASP's r²SCAN gave after the learned potential's quench.", "known_error": "Against 31 measured amorphous metals it was 3% high on average, and its root-mean-square error in a change was 9%.", "g_per_cm3": 6.85}}